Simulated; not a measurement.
{"formula": "SrPd2GeSb", "space_group": "P4/nmm", "property": "electric field gradients and quadrupole couplings", "method": {"name": "r²SCAN", "program": "our DFT code", "known_error": "In our tests on 74 crystals, 83 quadrupole couplings of various elements lay typically 10% from the measured ones, and within 25% four times in five, though small ones can be far off."}, "notes": ["The gradients are for atoms at rest. Vzz is the tensor's principal value of largest size. A coupling is the size of eQVzz/h, for the isotope's tabulated quadrupole moment Q (Stone, IAEA, INDC(NDS)-0833, 2021). A site's number counts its element's sites in the structure's order.", "Spin–orbit coupling is left out, which can move the gradients at and beside Sb. In our tests it moved some heavy elements' by next to nothing, and Bi's in Bi₂Se₃ by over half."], "caution": "Some of these results are doubtful; see the notes after them.", "values": {"sites": {"Sr": {"Vzz_1e21_V_per_m2": 0.57, "asymmetry": 0.0, "isotope": "87Sr", "quadrupole_coupling_size_MHz": 4.23, "highest_NQR_line_MHz": 0.705}, "Pd1": {"Vzz_1e21_V_per_m2": 1.46, "asymmetry": 0.0, "isotope": "105Pd", "quadrupole_coupling_size_MHz": 23.3, "highest_NQR_line_MHz": 7.0}, "Pd2": {"Vzz_1e21_V_per_m2": -0.53, "asymmetry": 0.0, "isotope": "105Pd", "quadrupole_coupling_size_MHz": 8.49, "highest_NQR_line_MHz": 2.55}, "Ge": {"Vzz_1e21_V_per_m2": -7.46, "asymmetry": 0.0, "isotope": "73Ge", "quadrupole_coupling_size_MHz": 35.3, "highest_NQR_line_MHz": 5.89}, "Sb": {"Vzz_1e21_V_per_m2": 6.68, "asymmetry": 0.0, "Vzz_axis": "along c (towards a neighbouring Pd)", "isotope": "121Sb", "quadrupole_coupling_size_MHz": 87.7, "highest_NQR_line_MHz": 26.3}}}, "structure": {"origin_choice": 2, "cell": {"a": 4.522, "c": 10.534}, "sites": [["Sr", "2c", 0.25, 0.25, 0.2593], ["Pd", "2a", 0.75, 0.25, 0], ["Pd", "2c", 0.25, 0.25, 0.6104], ["Ge", "2b", 0.75, 0.25, 0.5], ["Sb", "2c", 0.25, 0.25, 0.8634]], "relaxed_in": "r²SCAN", "starting_structure": "a calculated one from the Open Quantum Materials Database"}, "ground_state": {"method": "r²SCAN", "program": "our DFT code", "energy_above_hull_meV_per_atom": 2, "magnetic_order": "none"}, "notes_on_the_results": {"notes": ["By Löwdin's projections, Sb's p orbital along the axis of Vzz holds 1.11 electrons, and the two across it 1.21 each on average. These counts move charge from anions to cations, so they compare only between sites with like neighbours, and to about 0.03 electron. In our tests an imbalance of under 0.2 electron followed the gradient poorly.", "The gradient at Pd1 and Pd2 is what is left of large parts that cancel. In our repeats of gradients over 0.3 × 10²¹ V/m² that passed our other checks, our DFT code's and VASP's sizes differed by over a quarter at 3 of 36 sites of Pd and 12 of 55 of Pt.", "At Sr, Pd1, Pd2 and Ge, a coarser mesh of k-points may change the gradient by up to a quarter, or by 0.04 × 10²¹ V/m² where it is small."]}, "run_times": {"this_property": ["Our DFT code, r²SCAN single point with electric field gradients (10 atoms, 1,960 k-points): 14 s on 16 vCPUs (AMD EPYC).", "Our DFT code, r²SCAN single point with electric field gradients (10 atoms, 864 k-points): 28 s on 4 vCPUs (AMD EPYC).", "Our DFT code, r²SCAN single point (10 atoms, 384 k-points): 24 s on 4 vCPUs (AMD EPYC).", "Together these used 7.2 vCPU-minutes."]}}